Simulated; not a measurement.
{"formula": "Cr3FeRh4", "space_group": "I4/mmm", "property": "orbital make-up of the electronic states", "method": {"name": "r²SCAN, with Löwdin's projections of the states", "program": "our DFT code", "known_error": "In our tests on 61 crystals, our DFT code and VASP agreed within 0.05 eV on a centre and 1 point on a share nine times in ten, but another choice of orbitals often changes a share by 10 to 60% of itself, and typically moves a centre by 0.1 eV, or by 0.3 for an early metal's d and 0.7 for a metal's p."}, "notes": ["Our DFT code projects the states on free atoms' orbitals, made orthogonal by Löwdin's method, and our own script averages over energy, so counts and shares are approximate.", "A shell's centre is the mean energy of the middle 80% of its filled states, over all its element's atoms, and its marks are the means around their 10% and 90% points. Its count includes its share of the bonds, so a formally empty shell has one too.", "Energies are from the Fermi level, and states are counted down to −12 eV, or −17 for Cr 3d. A shell may have gaps between its marks, so its centre is a mean and needn't be a level. Weight in a distant band can pull a mark far out, and the centre too.", "Densities of states are of both spins, and are converged to about 5%, except beside narrow peaks and in dips. Those at the Fermi level are averaged over about 0.1 eV, so beside a steep edge they take in its tail.", "The rest of the states lies in shells that aren't named, such as most elements' outer s, or in no orbital, as between the atoms. Most metals' empty p shells aren't projected on, so their neighbours' counts and shares take in part of that weight.", "The remaining notes are on the crystal's structure and ground state.", "r²SCAN puts the magnetic metals Cr, Fe and Co too low in energy beside many of their compounds, so one that has been made can seem unstable, most of all where that element is among its competing phases.", "r²SCAN can give a metal moments that are too large, or that the real one lacks, and can choose the wrong order.", "r²SCAN's large moments on Cr made several metals' volumes over 5% too large in our tests."], "values": {"filled_shells": {"Cr 3d": {"electrons_per_atom": 4.9, "centre_eV": -2.02, "lower_mark_eV": -4.4, "upper_mark_eV": -0.5}, "Fe 3d": {"electrons_per_atom": 6.5, "centre_eV": -3.51, "lower_mark_eV": -5.1, "upper_mark_eV": -0.9}, "Rh 4d": {"electrons_per_atom": 8.3, "centre_eV": -2.84, "lower_mark_eV": -4.8, "upper_mark_eV": -0.8}}, "states_at_the_fermi_level_per_eV_per_atom": 0.94, "mean_states_per_eV_per_atom_in_ranges_from_the_fermi_level": {"−1.5 to 0 eV": 1.39, "−0.3 to 0 eV": 1.14, "0 to 0.3 eV": 0.75, "0 to 1.5 eV": 0.77}, "shares_at_the_fermi_level_percent": {"Rh 4d": 38, "Cr 3d": 35, "Fe 3d": 8, "the rest": 18}, "states_at_the_fermi_level_per_eV_per_atom_of_its_element": {"Cr 3d": 0.88, "Fe 3d": 0.63, "Rh 4d": 0.72}}, "structure": {"cell": {"a": 3.842, "c": 14.54}, "sites": [["Cr", "2a", 0, 0, 0], ["Cr", "4e", 0, 0, 0.2519], ["Fe", "2b", 0, 0, 0.5], ["Rh", "8g", 0, 0.5, 0.1231]], "relaxed_in": "r²SCAN", "starting_structure": "a calculated one from the Alexandria database"}, "ground_state": {"method": "r²SCAN", "program": "our DFT code", "energy_above_hull_meV_per_atom": 7, "magnetic_order": "antiferromagnetic"}, "notes_on_the_results": {"notes": ["Within 1.5 eV of the Fermi level the density of states, per eV and atom and averaged over about 0.1 eV, is highest (1.84) at −1.25 eV. Within 1.5 eV of the Fermi level it is lowest (0.50) at +0.60 eV."]}, "run_times": {"this_property": ["Our DFT code, r²SCAN single point with density of states (16 atoms, 243 k-points, 1,445-point k-mesh for the density of states, spin-polarised): 37 s on 16 vCPUs (AMD EPYC)."]}}